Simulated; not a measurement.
{"formula": "K2SrCr2O8", "space_group": "R-3m", "property": "dielectric response", "method": {"name": "r²SCAN perturbation theory, at 0 K", "program": "dft"}, "notes": ["The indices and the reflectance, at normal incidence, hold well below the gap and above the vibrations, and the polarisability is by Clausius and Mossotti's relation. A single permittivity is a mean over directions, and the single index and the reflectance follow from the mean electronic permittivity. The principal indices are listed lowest first, and the birefringence is their spread.", "Tensors have x along a and y in the plane of a and b, and a Born tensor is that of the atom at its site's listed position, with a row for each direction of the field. An element's sites are numbered in the structure's order.", "The listed frequencies are harmonic, at Γ and transverse, with each degenerate set given once, and a negative one is imaginary. Stability away from Γ wasn't calculated.", "The remaining notes are on the crystal's structure and ground state.", "In a chromate or an alkali metal's vanadate, the gap in r²SCAN can be too wide, as four were by 15 to 23% in our tests."], "caution": "Some of these results are doubtful; see the notes after them.", "values": {"static_permittivity": null, "electronic_permittivity": 3.05, "ionic_permittivity": null, "refractive_index": 1.75, "principal_refractive_indices": [1.697, 1.772, 1.772], "birefringence": 0.076, "reflectance_below_the_gap": 0.074, "electronic_polarisability_Å3_per_formula_unit": 18.8, "static_permittivity_tensor": null, "electronic_permittivity_tensor": [[3.14, 0, 0], [0, 3.14, 0], [0, 0, 2.88]], "born_charges_e": [{"site": "K", "mean": 1.37, "tensor": [[1.25, 0, 0], [0, 1.25, 0], [0, 0, 1.61]]}, {"site": "Sr", "mean": 2.58, "tensor": [[2.96, 0, 0], [0, 2.96, 0], [0, 0, 1.81]]}, {"site": "Cr", "mean": 2.89, "tensor": [[3.05, 0, 0], [0, 3.05, 0], [0, 0, 2.57]]}, {"site": "O1", "mean": -1.16, "tensor": [[-0.67, 0, 0], [0, -0.67, 0], [0, 0, -2.15]]}, {"site": "O2", "mean": -1.46, "tensor": [[-2.2, 0.85, 0.36], [0.85, -1.21, -0.21], [0.37, -0.22, -0.98]]}], "infrared_active_frequencies_cm-1": [-53, 113, 164, 165, 181, 375, 396, 418, 909, 913, 965], "permittivity_that_each_adds": null, "other_optical_frequencies_cm-1": [103, 106, 114, 125, 132, 142, 176, 364, 418, 436, 909, 920, 962], "highest_polar_longitudinal_frequency_cm-1": 1011}, "structure": {"cell": {"a": 5.641, "c": 21.059}, "sites": [["K", "6c", 0, 0, 0.1986], ["Sr", "3a", 0, 0, 0], ["Cr", "6c", 0, 0, 0.4011], ["O", "6c", 0, 0, 0.3238], ["O", "18h", 0.1591, 0.8409, 0.5735]], "relaxed_in": "r²SCAN", "starting_structure": "a calculated one from the Materials Cloud three-dimensional crystals database, as copied in the data set Massive Atomic Diversity"}, "ground_state": {"method": "r²SCAN", "program": "dft", "energy_above_hull_meV_per_atom": 0, "magnetic_order": "none"}, "notes_on_the_results": {"notes": ["The static permittivity is too unsure to count as a result. A vibration at Γ is imaginary, at 53i cm⁻¹, so in r²SCAN the crystal would distort, unless zero-point motion or heat holds it. The ions' response holds only at a minimum. Moving the atoms along the vibration at 53i cm⁻¹ would lower the space group to Cm or C2, or further, depending on how its components are combined. From the electrons and the real vibrations alone, the static permittivity would be 7.61 in the plane of a and b and 5.37 along c, with a mean of 6.86. That leaves out a polar vibration that came out imaginary or at zero, so a real crystal's value may be far higher for a field along that vibration's dipole.", "The lowest optical vibration's kinetic energy is 52% O and 43% Sr, and the highest one's 74% O and 26% Cr.", "By site, the lowest vibration's kinetic energy is 43% Sr, 36% O1 and 16% O2.", "The structure's symmetry forbids piezoelectricity."], "on_the_method": {"known_error": "In our tests against measurements, in r²SCAN, electronic permittivities under 5, in transition metals' compounds, were typically 10% off (4 crystals)."}}, "run_times": {"this_property": ["r²SCAN DFPT Γ-point phonons, permittivity and Born charges with their ground state (13 atoms, 4×4×4 k-mesh, further k-points of its own for the field's response): 21 s on 16 vCPUs (AMD EPYC)."]}}